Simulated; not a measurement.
{"formula": "LaBO3", "space_group": "P2_1/m", "property": "relaxed structure and formation energy", "method": {"name": "r²SCAN", "program": "dft", "known_error": "On oxides and halides in our tests, it missed measured formation enthalpies by 0.07 eV per atom and volumes by 1% on average. Its competing phases and elements may have used any of our builds. Put on one zero, their energies agreed within 0.13 meV per atom in nine of ten, but about one magnetic run in fifty ended in another state."}, "notes": ["A learned potential took the relaxation's first steps, and DFT finished it. No distortion of lower symmetry was looked for, except any that an order of spins or orbitals brings, so the crystal may be unstable against one.", "The hull is built from a list of measured and predicted phases of these elements, in the same method. Most of those were relaxed by a learned potential and then loosely by DFT, which in a few left the potential's cell as it was.", "A label such as O1 counts that element's sites, in the structure's order.", "The formation energy is relative to double hcp La, α-rhombohedral B and O₂ molecules.", "A real form can lie above another if it is made at high pressure or temperature. DFT can also misrank two forms, as r²SCAN puts rutile above anatase, and hcp Co above bcc.", "The gap in r²SCAN is typically 20 to 30% too narrow, by our tests."], "values": {"formation_energy_eV_per_atom": -3.327, "energy_above_hull_meV_per_atom": 16, "cohesive_energy_eV_per_atom": 7.06, "band_gap_eV": 4.74, "gap_is_direct": false, "least_direct_gap_eV": 4.96, "density_g_per_cm3": 5.11, "volume_Å3_per_atom": 12.86, "magnetic_order": "none", "dimensions_of_bonding": 3, "is_polar": false, "nearest_neighbours_Å": {"B–O": 1.37, "La–O": 2.41}, "neighbours": {"La": "9 O at 2.41 to 2.77 Å", "B": "3 O at 1.37 Å", "O1": "1 B at 1.37 Å and 3 La (1 at 2.41 and 2 at 2.77 Å)", "O2": "1 B at 1.37 Å and 3 La (1 at 2.47, 1 at 2.56 and 1 at 2.67 Å)"}, "shortest_distances_of_other_pairs_Å": {"La–B": 2.95}, "lowest_mixture_of_other_formulas": [{"formula": "La4B6O15", "space_group": "C2/c", "share_of_atoms": 0.726, "formation_energy_eV_per_atom": -3.177, "structure_is_from": "the Materials Project"}, {"formula": "La26O27(BO3)8", "space_group": "P1", "share_of_atoms": 0.274, "formation_energy_eV_per_atom": -3.533, "structure_is_from": "the Materials Project"}], "energy_above_that_mixture_meV_per_atom": -53}, "measured": ["Measured at an unlisted temperature: a = 4.186 Å, b = 5.084 Å, c = 6.348 Å and β = 107.89° (Böhlhoff et al., Zeitschrift für Kristallographie, 1971; COD 8103459). The relaxed volume is the same. In the measured cell, the relaxed fractional coordinates put every atom within 0.04 Å of its measured place.", "The measured melting point is 1933 ± 20 K, by optical pyrometry (Levin et al., American Mineralogist, 1961).", "Measured: density 5.12 g/cm³ (high-temperature monoclinic, X-ray density).", "Measured: density 5.06 g/cm³ (high-temperature monoclinic, directly measured density).", "Measured: volume 12.86 Å³/atom (diffraction)."], "structure": {"cell": {"a": 4.188, "b": 5.09, "c": 6.339, "beta": 107.87}, "sites": [["La", "2e", 0.12, 0.25, 0.2756], ["B", "2e", 0.4974, 0.25, 0.753], ["O", "2e", 0.8264, 0.25, 0.8836], ["O", "4f", 0.3421, 0.0173, 0.6721]], "relaxed_in": "r²SCAN", "before_relaxation": {"source": "a measured one from the Crystallography Open Database", "space_group": "P2_1/m", "cell": {"a": 4.186, "b": 5.084, "c": 6.348, "beta": 107.89}, "sites": [["La", "2e", 0.12, 0.25, 0.276], ["B", "2e", 0.502, 0.25, 0.757], ["O", "2e", 0.819, 0.25, 0.88], ["O", "4f", 0.339, 0.02, 0.674]]}}, "notes_on_the_results": {"notes": ["Through its 9 O, La shares edges with 8 La and 3 B, and corners with 2 La and 3 B. Through its 3 O, B shares edges with 3 La, and corners with 3 La.", "The crystal lies 16 meV per atom above another structure of this formula, a measured one (COD 2208746) in space group Pnma. That structure has a formation energy of −3.343 eV per atom and 12.4 Å³ per atom, and is listed with 20 atoms in its primitive cell. On its own mesh of k-points, that structure's gap is 5.3 eV in r²SCAN.", "The relaxed crystal is itself among the listed phases, one from the Materials Project, and the Materials Project or the COD lists a sample in its space group.", "No moments survive from a start with parallel spins.", "The band gap is indirect, from the zone-boundary point k = (0.5, 0, 0) to a point near k = (0.11, 0, −0.08). The least direct gap lies at the zone-boundary point k = (0.5, 0, 0). Here k is in the reciprocal axes of the conventional cell."]}, "run_times": {"relaxation_and_ground_state": ["r²SCAN single point, 2 runs (10 atoms): 10 s (72 k-points, spin-polarised) and 12 s (270 k-points) on 4 vCPUs (AMD EPYC).", "r²SCAN relaxation (10 atoms, 72 k-points, 6 steps): 11 s on 4 vCPUs (AMD EPYC).", "r²SCAN single point with band energies (10 atoms, 72 k-points, bands at 163 k-points): 6 s on 16 vCPUs (AMD EPYC).", "r²SCAN single point with band energies, 2 runs (10 atoms, 72 k-points): 6 s (bands at 26 k-points) and 6 s (bands at 10 k-points) on 4 vCPUs (AMD EPYC).", "Together these used 4.6 vCPU-minutes."]}}